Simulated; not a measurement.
{"formula": "Sr2MnPt4Sb3", "space_group": "P-4m2", "property": "magnetic ground state among collinear orders", "method": {"name": "r²SCAN", "program": "dft", "known_error": "On metals of V to Ni other than oxides and halides in our tests, it told rightly whether a magnet has a net moment or is an antiferromagnet in 82 of 96, made strong magnets' net moments 14% too large on average, and gave moments to 13 of 22 that have no magnetic order. Its competing phases and elements may have used any of our builds. Put on one zero, their energies agreed within 0.13 meV per atom in nine of ten, but about one magnetic run in fifty ended in another state."}, "notes": ["The moments are spins alone, and a site's is that within a sphere whose radius is about 0.4 of its atom's shortest bond.", "The values with spin–orbit coupling rest on a further run, with no atom moved and the spins started along c. All the others leave it out.", "Plain r²SCAN's moments in the antiferromagnetic metals that we tested were about right where the measured ones are large, but 1 to 2 μB too high where those are about 2 μB or less. Plain r²SCAN also gives moments, small or large, to many metals that have no magnetic order."], "caution": "Some of these results are doubtful; see the notes after them.", "values": {"magnetic_order": "antiferromagnetic", "kind_of_order_is_decided_in_this_method": true, "net_moment_μB_per_formula_unit": 0.0, "site_moments_μB": {"Mn": [4.15, -4.15]}, "with_spin_orbit": {"sizes_of_spin_moments_μB": {"Mn": 4.14}}, "without_it_on_the_same_k_points": {"sizes_of_spin_moments_μB": {"Mn": 4.15}}, "list_of_orders": [{"order": "the ground state's order (spins opposed in all of the Mn–Mn pairs at 4.60 Å and none at 10.66 Å)", "energy_meV_per_magnetic_atom": -92}, {"order": "spins opposed in all of the Mn–Mn pairs at 4.60 Å and all at 10.66 Å", "energy_meV_per_magnetic_atom": -65}, {"order": "spins opposed in half of the Mn–Mn pairs at 4.60 Å and all at 10.66 Å", "energy_meV_per_magnetic_atom": -53}, {"order": "spins opposed in half of the Mn–Mn pairs at 4.60 Å and none at 10.66 Å", "energy_meV_per_magnetic_atom": -35}, {"order": "parallel spins", "energy_meV_per_magnetic_atom": 0}]}, "structure": {"cell": {"a": 4.604, "c": 10.613}, "sites": [["Sr", "2g", 0, 0.5, 0.2549], ["Mn", "1a", 0, 0, 0], ["Pt", "1c", 0.5, 0.5, 0.5], ["Pt", "1d", 0, 0, 0.5], ["Pt", "2g", 0, 0.5, 0.8778], ["Sb", "1b", 0.5, 0.5, 0], ["Sb", "2g", 0, 0.5, 0.6299]], "relaxed_in": "r²SCAN", "starting_structure": "a calculated one from the Alexandria database"}, "ground_state": {"method": "r²SCAN", "program": "dft", "energy_above_hull_meV_per_atom": 44}, "notes_on_the_results": {"notes": ["By their coarse meshes of k-points, the list's energies can be several meV off.", "Spins are opposed in all of the Mn–Mn pairs at 4.60 Å and in none at 6.51 Å. The spins form alternating (110) layers, 3.3 Å apart.", "This is the lowest state found from six collinear starts. The list's distances and energies, per Mn, are from rougher runs with fewer k-points, on the structure relaxed from parallel spins. With the two compared states relaxed and with the full k-points, this state lies 94 meV per Mn below parallel spins. The list leaves out further states, from −0.1 up."]}}